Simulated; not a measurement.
{"formula": "SrCa3Mn3TiO12", "space_group": "Amm2", "property": "altermagnetism and spin splitting", "method": {"name": "r²SCAN+U (U = 1.7 eV on Mn and 1.4 eV on Ti)", "program": "dft", "known_error": "Its classing of a given order agreed with a second analysis for all 137 antiferromagnets in our tests, so it is as sure as the calculated order and structure."}, "notes": ["The remaining notes are on the crystal's structure and ground state.", "In our tests on oxides, the gap in r²SCAN with a U missed measured ones by 0.5 eV on average, and was about as often too wide as too narrow.", "r²SCAN+U can choose the wrong magnetic order, or give one to a crystal that really has none."], "values": {"is_altermagnet": false, "largest_spin_moment_within_a_sphere_μB": 2.49}, "structure": {"cell": {"a": 3.781, "b": 10.675, "c": 10.683}, "sites": [["Sr", "2a", 0, 0, 0.0005], ["Ca", "2a", 0, 0, 0.4938], ["Ca", "4d", 0, 0.2461, 0.2489], ["Mn", "2b", 0.5, 0, 0.2501], ["Mn", "4e", 0.5, 0.2485, 0.4983], ["Ti", "2b", 0.5, 0, 0.7458], ["O", "2a", 0, 0, 0.2528], ["O", "2a", 0, 0, 0.7471], ["O", "4d", 0, 0.2462, 0.4987], ["O", "4e", 0.5, 0.1236, 0.3744], ["O", "4e", 0.5, 0.1265, 0.6204], ["O", "4e", 0.5, 0.1278, 0.1275], ["O", "4e", 0.5, 0.1298, 0.8741]], "relaxed_in": "r²SCAN+U (U = 1.7 eV on Mn and 1.4 eV on Ti)", "starting_structure": "a calculated one from the Materials Project"}, "ground_state": {"method": "r²SCAN+U", "program": "dft", "energy_above_hull_meV_per_atom": 55, "magnetic_order": "antiferromagnetic"}, "notes_on_the_results": {"notes": ["In the calculated order, spins are opposed in all of the Mn1–Mn2 pairs at 3.75 Å and in all of the Mn1–Mn1 pairs at 3.78 Å. An element's sites are numbered as they come in the structure. The real crystal's pattern can be another.", "It isn't an altermagnet, since a translation takes one spin's atoms to the other's, which makes the two spins' bands the same at every k-point. None of the orders that were searched is one."]}}